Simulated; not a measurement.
{"formula": "SrAl2S4", "space_group": "Cccm", "property": "dielectric response", "method": {"name": "r²SCAN perturbation theory, at 0 K", "program": "dft", "known_error": "In our tests against measurements, in r²SCAN, electronic permittivities of main-group and closed-shell compounds were typically 4% too high (65 crystals), and static ones under 20 were 4% off (85, mostly measured at room temperature)."}, "notes": ["The indices and the reflectance, at normal incidence, hold well below the gap and above the vibrations, and the polarisability is by Clausius and Mossotti's relation. A single permittivity is a mean over directions, and the single index and the reflectance follow from the mean electronic permittivity. The principal indices are listed lowest first, and the birefringence is their spread.", "Tensors have x along a and y in the plane of a and b, and a Born tensor is that of the atom at its site's listed position, with a row for each direction of the field. An element's sites are numbered in the structure's order.", "The listed frequencies are harmonic, at Γ and transverse, with each degenerate set given once. Stability away from Γ wasn't calculated.", "The remaining notes are on the crystal's structure and ground state.", "A real form can lie above another if it is made at high pressure or temperature. DFT can also misrank two forms, as r²SCAN puts rutile above anatase, and hcp Co above bcc.", "The gap in r²SCAN is typically 20 to 30% too narrow, by our tests."], "caution": "The crystal's structure or ground state is in some doubt; see the notes after the results.", "structure": {"cell": {"a": 5.936, "b": 10.555, "c": 10.584}, "sites": [["Sr", "4a", 0, 0, 0.25], ["Al", "8l", 0.001, 0.2606, 0], ["S", "8k", 0.25, 0.25, 0.1614], ["S", "8l", 0.2337, 0.911, 0]], "relaxed_in": "r²SCAN", "starting_structure": "a calculated one from the Materials Project"}, "values": {"static_permittivity": 7.98, "electronic_permittivity": 4.21, "ionic_permittivity": 3.78, "refractive_index": 2.05, "principal_refractive_indices": [2.017, 2.018, 2.117], "birefringence": 0.1, "reflectance_below_the_gap": 0.119, "electronic_polarisability_Å3_per_formula_unit": 20.4, "static_permittivity_tensor": [[8.65, 0, 0], [0, 7.88, 0], [0, 0, 7.41]], "electronic_permittivity_tensor": [[4.48, 0, 0], [0, 4.07, 0], [0, 0, 4.07]], "born_charges_e": [{"site": "Sr", "mean": 2.53, "tensor": [[1.94, 0, 0], [0, 2.81, 0], [0, 0, 2.85]]}, {"site": "Al", "mean": 2.4, "tensor": [[3.23, -0.21, 0], [-0.01, 2.0, 0], [0, 0, 1.97]]}, {"site": "S1", "mean": -1.83, "tensor": [[-2.1, -0.26, 0], [-0.27, -1.42, 0], [0, 0, -1.96]]}, {"site": "S2", "mean": -1.84, "tensor": [[-2.1, 0.2, 0], [0.19, -1.98, 0], [0, 0, -1.44]]}], "infrared_active_frequencies_cm-1": [77, 87, 89, 121, 128, 211, 212, 216, 312, 321, 397, 400, 451, 459, 460], "permittivity_that_each_adds": [0.03, 0.01, 0.57, 0.82, 0.66, 0.02, 0.15, 0.19, 0.0, 0.0, 0.61, 0.09, 0.27, 0.16, 0.2], "other_optical_frequencies_cm-1": [60, 81, 113, 132, 136, 137, 159, 171, 182, 183, 186, 198, 208, 291, 292, 361, 362, 366, 375, 380, 382, 498, 517, 523], "highest_polar_longitudinal_frequency_cm-1": 518}, "ground_state": {"method": "r²SCAN", "program": "dft", "energy_above_hull_meV_per_atom": 9, "magnetic_order": "none"}, "notes_on_the_results": {"notes": ["Of the 3.78 that the ions add to the mean permittivity, 0.82 comes from the vibration at 121 cm⁻¹ (kinetic energy 66% Sr, 23% S and 11% Al), 0.66 from that at 128 cm⁻¹ (64% Sr, 23% S and 13% Al) and 0.61 from that at 397 cm⁻¹ (67% Al and 33% S). The lowest vibration that adds 0.1 or more is at 89 cm⁻¹ (66% Sr, 23% S and 11% Al), and adds 0.57. The polar vibrations' mean frequency, weighted by what each adds and taken over inverse squares, is 143 cm⁻¹.", "The lowest optical vibration's kinetic energy is 92% Sr, and the highest one's 74% Al and 26% S.", "The structure's symmetry forbids piezoelectricity.", "The remaining notes are on the crystal's structure and ground state.", "The crystal lies 9 meV per atom above another structure of this formula, one from the Materials Project in space group Fddd."]}, "run_times": {"this_property": ["r²SCAN DFPT Γ-point phonons, permittivity and Born charges with their ground state (14 atoms, 32 k-points, further k-points of its own for the field's response): 20 s on 16 vCPUs (AMD EPYC)."]}}